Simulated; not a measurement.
{"formula": "Mn(H2PO4)2·2H2O", "space_group": "P2_1/c", "property": "shifts of the vibrations at Γ with pressure", "method": {"name": "harmonic modes at Γ, from force constants by displacements in r²SCAN+U+rVV10, in cells with 2% less and more volume, with the shape and atoms relaxed, in the same magnetic order", "program": "The DFT code, with our own scripts for the modes and their slopes", "known_error": "We haven't tested a magnet's slopes against measurement, but in 14 insulators without moments, half of 62 measured slopes, all under 10 cm⁻¹ per GPa, were met within 0.4."}, "notes": ["A Grüneisen parameter is −d ln ν/d ln V, and a slope is that times the frequency over the bulk modulus, both at zero pressure and 0 K.", "In our tests, two codes' Grüneisen parameters differed by up to 0.15 for lines above 170 cm⁻¹, and mostly by up to 0.4 for those from 90 to 150, and none under 90 was compared. For a line near 90 cm⁻¹ that pressure softens fast, they were −5.9 and −4.4.", "Polar modes are taken at their transverse frequencies.", "The cell's angles change too, so the axes' changes needn't add up to the volume's.", "The remaining notes are on the crystal's structure and ground state.", "In our tests on oxides of divalent Mn or Ni, the gap in r²SCAN with a U was mostly too narrow, by up to 1.8 eV.", "r²SCAN+U+rVV10 can choose the wrong magnetic order, or give one to a crystal that really has none."], "values": {"highest_mode_slope_cm-1_per_GPa": -38.1, "highest_mode_gruneisen_parameter": -0.48, "least_gruneisen_parameter_of_modes_from_50_cm-1": -1.16, "modes": [{"frequency_cm-1": 65, "symmetry": "Ag", "allowed_in": "Raman", "gruneisen_parameter": 0.6, "slope_cm-1_per_GPa": 0.9, "kinetic_energy_and_motion": "O 75%, P 23%; shifts H₂PO₄ groups"}, {"frequency_cm-1": 77, "symmetry": "Bu", "allowed_in": "infrared", "gruneisen_parameter": 0.7, "slope_cm-1_per_GPa": 1.2, "kinetic_energy_and_motion": "O 84%; turns H₂PO₄ groups"}, {"frequency_cm-1": 79, "symmetry": "Au", "allowed_in": "infrared", "gruneisen_parameter": 1.9, "slope_cm-1_per_GPa": 3.5, "kinetic_energy_and_motion": "O 70%, P 15%"}, {"frequency_cm-1": 79, "symmetry": "Bg", "allowed_in": "Raman", "gruneisen_parameter": 1.2, "slope_cm-1_per_GPa": 2.3, "kinetic_energy_and_motion": "O 71%, P 28%; shifts H₂PO₄ groups"}, {"frequency_cm-1": 85, "symmetry": "Ag", "allowed_in": "Raman", "gruneisen_parameter": 0.5, "slope_cm-1_per_GPa": 1.0, "kinetic_energy_and_motion": "O 72%, P 26%; shifts H₂PO₄ groups"}, {"frequency_cm-1": 93, "symmetry": "Au", "allowed_in": "infrared", "gruneisen_parameter": 1.1, "slope_cm-1_per_GPa": 2.3, "kinetic_energy_and_motion": "O 67%, Mn 19%"}, {"frequency_cm-1": 97, "symmetry": "Bg", "allowed_in": "Raman", "gruneisen_parameter": 0.7, "slope_cm-1_per_GPa": 1.6, "kinetic_energy_and_motion": "O 93%; turns H₂PO₄ groups"}, {"frequency_cm-1": 100, "symmetry": "Bu", "allowed_in": "infrared", "gruneisen_parameter": 0.7, "slope_cm-1_per_GPa": 1.6, "kinetic_energy_and_motion": "O 76%"}, {"frequency_cm-1": 102, "symmetry": "Ag", "allowed_in": "Raman", "gruneisen_parameter": 0.7, "slope_cm-1_per_GPa": 1.8, "kinetic_energy_and_motion": "O 85%"}, {"frequency_cm-1": 104, "symmetry": "Au", "allowed_in": "infrared", "gruneisen_parameter": 0.3, "slope_cm-1_per_GPa": 0.7, "kinetic_energy_and_motion": "O 64%, Mn 27%"}, {"frequency_cm-1": 122, "symmetry": "Bg", "allowed_in": "Raman", "gruneisen_parameter": 1.7, "slope_cm-1_per_GPa": 5.0, "kinetic_energy_and_motion": "O 92%; turns H₂PO₄ groups"}, {"frequency_cm-1": 128, "symmetry": "Bu", "allowed_in": "infrared", "gruneisen_parameter": -0.3, "slope_cm-1_per_GPa": -1.0, "kinetic_energy_and_motion": "O 63%, Mn 30%"}, {"frequency_cm-1": 129, "symmetry": "Ag", "allowed_in": "Raman", "gruneisen_parameter": 1.1, "slope_cm-1_per_GPa": 3.2, "kinetic_energy_and_motion": "O 90%; turns H₂PO₄ groups"}, {"frequency_cm-1": 134, "symmetry": "Au", "allowed_in": "infrared", "gruneisen_parameter": 0.6, "slope_cm-1_per_GPa": 2.0, "kinetic_energy_and_motion": "O 71%, Mn 25%"}, {"frequency_cm-1": 146, "symmetry": "Bu", "allowed_in": "infrared", "gruneisen_parameter": 0.7, "slope_cm-1_per_GPa": 2.5, "kinetic_energy_and_motion": "O 51%, Mn 39%"}, {"frequency_cm-1": 149, "symmetry": "Au", "allowed_in": "infrared", "gruneisen_parameter": 0.7, "slope_cm-1_per_GPa": 2.6, "kinetic_energy_and_motion": "Mn 65%, O 32%"}, {"frequency_cm-1": 156, "symmetry": "Bg", "allowed_in": "Raman", "gruneisen_parameter": 1.7, "slope_cm-1_per_GPa": 6.3, "kinetic_energy_and_motion": "O 71%, P 27%; shifts H₂PO₄ groups"}, {"frequency_cm-1": 160, "symmetry": "Ag", "allowed_in": "Raman", "gruneisen_parameter": 0.5, "slope_cm-1_per_GPa": 1.8, "kinetic_energy_and_motion": "O 89%"}, {"frequency_cm-1": 165, "symmetry": "Au", "allowed_in": "infrared", "gruneisen_parameter": 0.5, "slope_cm-1_per_GPa": 2.0, "kinetic_energy_and_motion": "Mn 42%, O 41%, P 15%"}, {"frequency_cm-1": 181, "symmetry": "Bu", "allowed_in": "infrared", "gruneisen_parameter": 1.06, "slope_cm-1_per_GPa": 4.5, "kinetic_energy_and_motion": "O 60%, Mn 31%"}, {"frequency_cm-1": 195, "symmetry": "Bg", "allowed_in": "Raman", "gruneisen_parameter": 1.45, "slope_cm-1_per_GPa": 6.7, "kinetic_energy_and_motion": "O 87%; shifts H₂O groups"}, {"frequency_cm-1": 197, "symmetry": "Bu", "allowed_in": "infrared", "gruneisen_parameter": 0.62, "slope_cm-1_per_GPa": 2.9, "kinetic_energy_and_motion": "Mn 72%, O 23%"}, {"frequency_cm-1": 206, "symmetry": "Ag", "allowed_in": "Raman", "gruneisen_parameter": 1.62, "slope_cm-1_per_GPa": 7.8, "kinetic_energy_and_motion": "O 79%, P 19%"}, {"frequency_cm-1": 228, "symmetry": "Bg", "allowed_in": "Raman", "gruneisen_parameter": 0.9, "slope_cm-1_per_GPa": 4.8, "kinetic_energy_and_motion": "O 80%, P 17%"}, {"frequency_cm-1": 234, "symmetry": "Au", "allowed_in": "infrared", "gruneisen_parameter": 1.47, "slope_cm-1_per_GPa": 8.1, "kinetic_energy_and_motion": "O 71%, Mn 20%; shifts H₂O groups"}, {"frequency_cm-1": 242, "symmetry": "Bu", "allowed_in": "infrared", "gruneisen_parameter": 1.36, "slope_cm-1_per_GPa": 7.7, "kinetic_energy_and_motion": "O 78%, Mn 15%"}, {"frequency_cm-1": 245, "symmetry": "Bg", "allowed_in": "Raman", "gruneisen_parameter": 1.8, "slope_cm-1_per_GPa": 10.3, "kinetic_energy_and_motion": "O 90%; shifts H₂O groups"}, {"frequency_cm-1": 248, "symmetry": "Ag", "allowed_in": "Raman", "gruneisen_parameter": 2.49, "slope_cm-1_per_GPa": 14.5, "kinetic_energy_and_motion": "O 90%; shifts H₂O groups"}, {"frequency_cm-1": 250, "symmetry": "Au", "allowed_in": "infrared", "gruneisen_parameter": 1.99, "slope_cm-1_per_GPa": 11.7, "kinetic_energy_and_motion": "O 68%, Mn 17%"}, {"frequency_cm-1": 258, "symmetry": "Bu", "allowed_in": "infrared", "gruneisen_parameter": 1.88, "slope_cm-1_per_GPa": 11.4, "kinetic_energy_and_motion": "O 63%, Mn 21%; stretches Mn–O"}, {"frequency_cm-1": 277, "symmetry": "Au", "allowed_in": "infrared", "gruneisen_parameter": 1.74, "slope_cm-1_per_GPa": 11.3, "kinetic_energy_and_motion": "O 68%, Mn 21%; stretches Mn–O"}, {"frequency_cm-1": 286, "symmetry": "Ag", "allowed_in": "Raman", "gruneisen_parameter": 2.25, "slope_cm-1_per_GPa": 15.1, "kinetic_energy_and_motion": "O 89%; shifts H₂O groups"}, {"frequency_cm-1": 292, "symmetry": "Bu", "allowed_in": "infrared", "gruneisen_parameter": 2.36, "slope_cm-1_per_GPa": 16.2, "kinetic_energy_and_motion": "O 77%; shifts H₂O groups"}, {"frequency_cm-1": 296, "symmetry": "Bg", "allowed_in": "Raman", "gruneisen_parameter": 1.64, "slope_cm-1_per_GPa": 11.4, "kinetic_energy_and_motion": "O 84%"}, {"frequency_cm-1": 304, "symmetry": "Au", "allowed_in": "infrared", "gruneisen_parameter": 0.98, "slope_cm-1_per_GPa": 7.0, "kinetic_energy_and_motion": "O 88%"}, {"frequency_cm-1": 321, "symmetry": "Ag", "allowed_in": "Raman", "gruneisen_parameter": 1.8, "slope_cm-1_per_GPa": 13.6, "kinetic_energy_and_motion": "O 88%; shifts H₂O groups"}, {"frequency_cm-1": 348, "symmetry": "Au", "allowed_in": "infrared", "gruneisen_parameter": 1.76, "slope_cm-1_per_GPa": 14.4, "kinetic_energy_and_motion": "O 72%, Mn 19%; stretches Mn–O"}, {"frequency_cm-1": 349, "symmetry": "Bg", "allowed_in": "Raman", "gruneisen_parameter": 0.66, "slope_cm-1_per_GPa": 5.4, "kinetic_energy_and_motion": "O 94%; bends H₂PO₄ groups"}, {"frequency_cm-1": 364, "symmetry": "Bu", "allowed_in": "infrared", "gruneisen_parameter": 0.51, "slope_cm-1_per_GPa": 4.3, "kinetic_energy_and_motion": "O 91%; bends H₂PO₄ groups"}, {"frequency_cm-1": 369, "symmetry": "Ag", "allowed_in": "Raman", "gruneisen_parameter": 0.52, "slope_cm-1_per_GPa": 4.5, "kinetic_energy_and_motion": "O 91%; bends H₂PO₄ groups"}, {"frequency_cm-1": 370, "symmetry": "Au", "allowed_in": "infrared", "gruneisen_parameter": 1.22, "slope_cm-1_per_GPa": 10.6, "kinetic_energy_and_motion": "O 92%; bends H₂PO₄ groups"}, {"frequency_cm-1": 392, "symmetry": "Bu", "allowed_in": "infrared", "gruneisen_parameter": 2.15, "slope_cm-1_per_GPa": 19.8, "kinetic_energy_and_motion": "O 74%; shifts H₂O groups"}, {"frequency_cm-1": 394, "symmetry": "Bg", "allowed_in": "Raman", "gruneisen_parameter": 2.0, "slope_cm-1_per_GPa": 18.5, "kinetic_energy_and_motion": "O 89%"}, {"frequency_cm-1": 405, "symmetry": "Ag", "allowed_in": "Raman", "gruneisen_parameter": 0.71, "slope_cm-1_per_GPa": 6.8, "kinetic_energy_and_motion": "O 91%; bends H₂PO₄ groups"}, {"frequency_cm-1": 406, "symmetry": "Bu", "allowed_in": "infrared", "gruneisen_parameter": 0.64, "slope_cm-1_per_GPa": 6.1, "kinetic_energy_and_motion": "O 91%; bends H₂PO₄ groups"}, {"frequency_cm-1": 437, "symmetry": "Bg", "allowed_in": "Raman", "gruneisen_parameter": 1.02, "slope_cm-1_per_GPa": 10.5, "kinetic_energy_and_motion": "O 83%; bends H₂PO₄ groups"}, {"frequency_cm-1": 451, "symmetry": "Au", "allowed_in": "infrared", "gruneisen_parameter": 1.19, "slope_cm-1_per_GPa": 12.6, "kinetic_energy_and_motion": "O 82%; bends H₂PO₄ groups"}, {"frequency_cm-1": 487, "symmetry": "Bg", "allowed_in": "Raman", "gruneisen_parameter": 0.14, "slope_cm-1_per_GPa": 1.6, "kinetic_energy_and_motion": "O 69%, P 23%; bends H₂PO₄ groups"}, {"frequency_cm-1": 492, "symmetry": "Bu", "allowed_in": "infrared", "gruneisen_parameter": 0.28, "slope_cm-1_per_GPa": 3.2, "kinetic_energy_and_motion": "O 65%, P 22%; bends H₂PO₄ groups"}, {"frequency_cm-1": 498, "symmetry": "Au", "allowed_in": "infrared", "gruneisen_parameter": 0.14, "slope_cm-1_per_GPa": 1.6, "kinetic_energy_and_motion": "O 67%, P 29%; bends H₂PO₄ groups"}, {"frequency_cm-1": 499, "symmetry": "Ag", "allowed_in": "Raman", "gruneisen_parameter": 0.07, "slope_cm-1_per_GPa": 0.8, "kinetic_energy_and_motion": "O 71%, P 26%; bends H₂PO₄ groups"}, {"frequency_cm-1": 503, "symmetry": "Au", "allowed_in": "infrared", "gruneisen_parameter": 0.33, "slope_cm-1_per_GPa": 3.9, "kinetic_energy_and_motion": "O 71%, P 20%; bends H₂PO₄ groups"}, {"frequency_cm-1": 515, "symmetry": "Bu", "allowed_in": "infrared", "gruneisen_parameter": 0.23, "slope_cm-1_per_GPa": 2.8, "kinetic_energy_and_motion": "O 71%, P 21%; bends H₂PO₄ groups"}, {"frequency_cm-1": 516, "symmetry": "Ag", "allowed_in": "Raman", "gruneisen_parameter": 0.31, "slope_cm-1_per_GPa": 3.8, "kinetic_energy_and_motion": "O 70%, P 24%; bends H₂PO₄ groups"}, {"frequency_cm-1": 520, "symmetry": "Bg", "allowed_in": "Raman", "gruneisen_parameter": 0.39, "slope_cm-1_per_GPa": 4.7, "kinetic_energy_and_motion": "O 75%, P 19%; bends H₂PO₄ groups"}, {"frequency_cm-1": 547, "symmetry": "Au", "allowed_in": "infrared", "gruneisen_parameter": 0.44, "slope_cm-1_per_GPa": 5.6, "kinetic_energy_and_motion": "O 77%, P 16%; bends H₂PO₄ groups"}, {"frequency_cm-1": 548, "symmetry": "Bg", "allowed_in": "Raman", "gruneisen_parameter": 0.38, "slope_cm-1_per_GPa": 4.9, "kinetic_energy_and_motion": "O 80%; bends H₂PO₄ groups"}, {"frequency_cm-1": 566, "symmetry": "Bu", "allowed_in": "infrared", "gruneisen_parameter": 0.7, "slope_cm-1_per_GPa": 9.3, "kinetic_energy_and_motion": "O 77%; bends H₂PO₄ groups"}, {"frequency_cm-1": 567, "symmetry": "Ag", "allowed_in": "Raman", "gruneisen_parameter": 0.71, "slope_cm-1_per_GPa": 9.4, "kinetic_energy_and_motion": "O 74%, P 16%; bends H₂PO₄ groups"}, {"frequency_cm-1": 622, "symmetry": "Au", "allowed_in": "infrared", "gruneisen_parameter": 1.62, "slope_cm-1_per_GPa": 23.7, "kinetic_energy_and_motion": "H 89%"}, {"frequency_cm-1": 639, "symmetry": "Ag", "allowed_in": "Raman", "gruneisen_parameter": 1.6, "slope_cm-1_per_GPa": 24.0, "kinetic_energy_and_motion": "H 89%"}, {"frequency_cm-1": 641, "symmetry": "Bu", "allowed_in": "infrared", "gruneisen_parameter": 1.53, "slope_cm-1_per_GPa": 23.1, "kinetic_energy_and_motion": "H 86%; turns H₂O groups"}, {"frequency_cm-1": 644, "symmetry": "Bg", "allowed_in": "Raman", "gruneisen_parameter": 1.49, "slope_cm-1_per_GPa": 22.5, "kinetic_energy_and_motion": "H 88%"}, {"frequency_cm-1": 719, "symmetry": "Ag", "allowed_in": "Raman", "gruneisen_parameter": 1.4, "slope_cm-1_per_GPa": 23.7, "kinetic_energy_and_motion": "H 95%; turns H₂O groups"}, {"frequency_cm-1": 727, "symmetry": "Bg", "allowed_in": "Raman", "gruneisen_parameter": 1.38, "slope_cm-1_per_GPa": 23.5, "kinetic_energy_and_motion": "H 96%; turns H₂O groups"}, {"frequency_cm-1": 732, "symmetry": "Au", "allowed_in": "infrared", "gruneisen_parameter": 1.35, "slope_cm-1_per_GPa": 23.3, "kinetic_energy_and_motion": "H 92%; turns H₂O groups"}, {"frequency_cm-1": 744, "symmetry": "Bu", "allowed_in": "infrared", "gruneisen_parameter": 1.26, "slope_cm-1_per_GPa": 22.0, "kinetic_energy_and_motion": "H 94%; turns H₂O groups"}, {"frequency_cm-1": 882, "symmetry": "Bg", "allowed_in": "Raman", "gruneisen_parameter": 0.35, "slope_cm-1_per_GPa": 7.3, "kinetic_energy_and_motion": "O 74%, H 18%; stretches P–O symmetrically"}, {"frequency_cm-1": 884, "symmetry": "Ag", "allowed_in": "Raman", "gruneisen_parameter": 0.53, "slope_cm-1_per_GPa": 11.1, "kinetic_energy_and_motion": "O 64%, H 28%; stretches P–O symmetrically"}, {"frequency_cm-1": 885, "symmetry": "Bu", "allowed_in": "infrared", "gruneisen_parameter": 0.53, "slope_cm-1_per_GPa": 10.9, "kinetic_energy_and_motion": "O 68%, H 24%; stretches P–O symmetrically"}, {"frequency_cm-1": 887, "symmetry": "Au", "allowed_in": "infrared", "gruneisen_parameter": 0.35, "slope_cm-1_per_GPa": 7.2, "kinetic_energy_and_motion": "O 82%; stretches P–O symmetrically"}, {"frequency_cm-1": 896, "symmetry": "Au", "allowed_in": "infrared", "gruneisen_parameter": 0.93, "slope_cm-1_per_GPa": 19.6, "kinetic_energy_and_motion": "H 92%"}, {"frequency_cm-1": 900, "symmetry": "Bu", "allowed_in": "infrared", "gruneisen_parameter": 0.79, "slope_cm-1_per_GPa": 16.7, "kinetic_energy_and_motion": "H 91%; bends H₂PO₄ groups"}, {"frequency_cm-1": 916, "symmetry": "Ag", "allowed_in": "Raman", "gruneisen_parameter": 0.76, "slope_cm-1_per_GPa": 16.4, "kinetic_energy_and_motion": "H 79%, O 18%; bends H₂PO₄ groups"}, {"frequency_cm-1": 921, "symmetry": "Bg", "allowed_in": "Raman", "gruneisen_parameter": 0.77, "slope_cm-1_per_GPa": 16.8, "kinetic_energy_and_motion": "H 84%; bends H₂PO₄ groups"}, {"frequency_cm-1": 938, "symmetry": "Au", "allowed_in": "infrared", "gruneisen_parameter": 0.87, "slope_cm-1_per_GPa": 19.1, "kinetic_energy_and_motion": "H 87%"}, {"frequency_cm-1": 946, "symmetry": "Bu", "allowed_in": "infrared", "gruneisen_parameter": 0.83, "slope_cm-1_per_GPa": 18.5, "kinetic_energy_and_motion": "H 54%, O 27%, P 19%"}, {"frequency_cm-1": 954, "symmetry": "Bu", "allowed_in": "infrared", "gruneisen_parameter": 0.7, "slope_cm-1_per_GPa": 15.8, "kinetic_energy_and_motion": "H 55%, O 34%"}, {"frequency_cm-1": 955, "symmetry": "Ag", "allowed_in": "Raman", "gruneisen_parameter": 0.52, "slope_cm-1_per_GPa": 11.7, "kinetic_energy_and_motion": "O 41%, H 31%, P 28%; stretches P–O antisymmetrically"}, {"frequency_cm-1": 963, "symmetry": "Bu", "allowed_in": "infrared", "gruneisen_parameter": 0.93, "slope_cm-1_per_GPa": 21.1, "kinetic_energy_and_motion": "H 62%, O 22%, P 15%"}, {"frequency_cm-1": 963, "symmetry": "Au", "allowed_in": "infrared", "gruneisen_parameter": 0.58, "slope_cm-1_per_GPa": 13.1, "kinetic_energy_and_motion": "O 39%, P 31%, H 30%; stretches P–O antisymmetrically"}, {"frequency_cm-1": 971, "symmetry": "Ag", "allowed_in": "Raman", "gruneisen_parameter": 0.69, "slope_cm-1_per_GPa": 15.8, "kinetic_energy_and_motion": "H 70%, O 20%; turns H₂O groups"}, {"frequency_cm-1": 972, "symmetry": "Bg", "allowed_in": "Raman", "gruneisen_parameter": 0.79, "slope_cm-1_per_GPa": 18.1, "kinetic_energy_and_motion": "H 88%; turns H₂O groups"}, {"frequency_cm-1": 978, "symmetry": "Bg", "allowed_in": "Raman", "gruneisen_parameter": 0.49, "slope_cm-1_per_GPa": 11.4, "kinetic_energy_and_motion": "O 53%, P 34%; stretches P–O antisymmetrically"}, {"frequency_cm-1": 986, "symmetry": "Bg", "allowed_in": "Raman", "gruneisen_parameter": 1.1, "slope_cm-1_per_GPa": 25.6, "kinetic_energy_and_motion": "H 79%, O 16%"}, {"frequency_cm-1": 992, "symmetry": "Au", "allowed_in": "infrared", "gruneisen_parameter": 1.03, "slope_cm-1_per_GPa": 24.1, "kinetic_energy_and_motion": "H 70%, O 22%"}, {"frequency_cm-1": 994, "symmetry": "Ag", "allowed_in": "Raman", "gruneisen_parameter": 1.06, "slope_cm-1_per_GPa": 24.7, "kinetic_energy_and_motion": "H 76%, O 20%"}, {"frequency_cm-1": 1037, "symmetry": "Bu", "allowed_in": "infrared", "gruneisen_parameter": 0.14, "slope_cm-1_per_GPa": 3.4, "kinetic_energy_and_motion": "O 64%, P 26%; stretches P–O symmetrically"}, {"frequency_cm-1": 1055, "symmetry": "Ag", "allowed_in": "Raman", "gruneisen_parameter": 0.15, "slope_cm-1_per_GPa": 3.8, "kinetic_energy_and_motion": "O 59%, P 28%; stretches P–O symmetrically"}, {"frequency_cm-1": 1070, "symmetry": "Au", "allowed_in": "infrared", "gruneisen_parameter": 0.2, "slope_cm-1_per_GPa": 5.1, "kinetic_energy_and_motion": "O 62%, P 31%; stretches P–O symmetrically"}, {"frequency_cm-1": 1106, "symmetry": "Au", "allowed_in": "infrared", "gruneisen_parameter": 0.08, "slope_cm-1_per_GPa": 2.1, "kinetic_energy_and_motion": "O 52%, P 28%, H 20%; stretches P–O antisymmetrically"}, {"frequency_cm-1": 1109, "symmetry": "Bg", "allowed_in": "Raman", "gruneisen_parameter": 0.3, "slope_cm-1_per_GPa": 7.9, "kinetic_energy_and_motion": "O 55%, P 29%, H 15%; stretches P–O symmetrically"}, {"frequency_cm-1": 1112, "symmetry": "Ag", "allowed_in": "Raman", "gruneisen_parameter": 0.03, "slope_cm-1_per_GPa": 0.7, "kinetic_energy_and_motion": "O 55%, P 44%; stretches P–O antisymmetrically"}, {"frequency_cm-1": 1129, "symmetry": "Bu", "allowed_in": "infrared", "gruneisen_parameter": 0.01, "slope_cm-1_per_GPa": 0.2, "kinetic_energy_and_motion": "O 54%, P 44%; stretches P–O antisymmetrically"}, {"frequency_cm-1": 1129, "symmetry": "Bg", "allowed_in": "Raman", "gruneisen_parameter": 0.03, "slope_cm-1_per_GPa": 0.9, "kinetic_energy_and_motion": "O 46%, H 29%, P 25%; stretches P–O antisymmetrically"}, {"frequency_cm-1": 1219, "symmetry": "Au", "allowed_in": "infrared", "gruneisen_parameter": 0.65, "slope_cm-1_per_GPa": 18.6, "kinetic_energy_and_motion": "H 87%; bends H₂PO₄ groups"}, {"frequency_cm-1": 1222, "symmetry": "Bu", "allowed_in": "infrared", "gruneisen_parameter": 0.58, "slope_cm-1_per_GPa": 16.7, "kinetic_energy_and_motion": "H 88%; bends H₂PO₄ groups"}, {"frequency_cm-1": 1222, "symmetry": "Ag", "allowed_in": "Raman", "gruneisen_parameter": 0.68, "slope_cm-1_per_GPa": 19.4, "kinetic_energy_and_motion": "H 89%; bends H₂PO₄ groups"}, {"frequency_cm-1": 1224, "symmetry": "Bg", "allowed_in": "Raman", "gruneisen_parameter": 0.64, "slope_cm-1_per_GPa": 18.5, "kinetic_energy_and_motion": "H 84%; bends H₂PO₄ groups"}, {"frequency_cm-1": 1229, "symmetry": "Bu", "allowed_in": "infrared", "gruneisen_parameter": 0.23, "slope_cm-1_per_GPa": 6.5, "kinetic_energy_and_motion": "H 86%; bends H₂PO₄ groups"}, {"frequency_cm-1": 1234, "symmetry": "Ag", "allowed_in": "Raman", "gruneisen_parameter": 0.18, "slope_cm-1_per_GPa": 5.1, "kinetic_energy_and_motion": "H 86%; bends H₂PO₄ groups"}, {"frequency_cm-1": 1283, "symmetry": "Au", "allowed_in": "infrared", "gruneisen_parameter": 0.16, "slope_cm-1_per_GPa": 4.7, "kinetic_energy_and_motion": "H 74%; bends H₂PO₄ groups"}, {"frequency_cm-1": 1326, "symmetry": "Bg", "allowed_in": "Raman", "gruneisen_parameter": 0.19, "slope_cm-1_per_GPa": 6.0, "kinetic_energy_and_motion": "H 63%, O 19%, P 18%; bends H₂PO₄ groups"}, {"frequency_cm-1": 1671, "symmetry": "Bg", "allowed_in": "Raman", "gruneisen_parameter": 0.02, "slope_cm-1_per_GPa": 0.8, "kinetic_energy_and_motion": "H 94%; bends H₂O groups"}, {"frequency_cm-1": 1675, "symmetry": "Ag", "allowed_in": "Raman", "gruneisen_parameter": 0.01, "slope_cm-1_per_GPa": 0.6, "kinetic_energy_and_motion": "H 94%; bends H₂O groups"}, {"frequency_cm-1": 1676, "symmetry": "Bu", "allowed_in": "infrared", "gruneisen_parameter": 0.03, "slope_cm-1_per_GPa": 1.0, "kinetic_energy_and_motion": "H 94%; bends H₂O groups"}, {"frequency_cm-1": 1676, "symmetry": "Au", "allowed_in": "infrared", "gruneisen_parameter": 0.01, "slope_cm-1_per_GPa": 0.4, "kinetic_energy_and_motion": "H 94%; bends H₂O groups"}, {"frequency_cm-1": 2814, "symmetry": "Bu", "allowed_in": "infrared", "gruneisen_parameter": -0.94, "slope_cm-1_per_GPa": -61.9, "kinetic_energy_and_motion": "H 93%; stretches O–H"}, {"frequency_cm-1": 2816, "symmetry": "Ag", "allowed_in": "Raman", "gruneisen_parameter": -0.94, "slope_cm-1_per_GPa": -62.1, "kinetic_energy_and_motion": "H 93%; stretches O–H"}, {"frequency_cm-1": 2866, "symmetry": "Au", "allowed_in": "infrared", "gruneisen_parameter": -0.93, "slope_cm-1_per_GPa": -62.5, "kinetic_energy_and_motion": "H 93%; stretches O–H"}, {"frequency_cm-1": 2888, "symmetry": "Bg", "allowed_in": "Raman", "gruneisen_parameter": -0.84, "slope_cm-1_per_GPa": -57.2, "kinetic_energy_and_motion": "H 93%; stretches O–H"}, {"frequency_cm-1": 2993, "symmetry": "Ag", "allowed_in": "Raman", "gruneisen_parameter": -1.16, "slope_cm-1_per_GPa": -81.7, "kinetic_energy_and_motion": "H 94%; stretches O–H"}, {"frequency_cm-1": 2994, "symmetry": "Bu", "allowed_in": "infrared", "gruneisen_parameter": -1.15, "slope_cm-1_per_GPa": -81.1, "kinetic_energy_and_motion": "H 94%; stretches O–H"}, {"frequency_cm-1": 3024, "symmetry": "Bg", "allowed_in": "Raman", "gruneisen_parameter": -1.11, "slope_cm-1_per_GPa": -79.0, "kinetic_energy_and_motion": "H 94%; stretches O–H"}, {"frequency_cm-1": 3046, "symmetry": "Au", "allowed_in": "infrared", "gruneisen_parameter": -1.01, "slope_cm-1_per_GPa": -72.2, "kinetic_energy_and_motion": "H 94%; stretches O–H"}, {"frequency_cm-1": 3133, "symmetry": "Ag", "allowed_in": "Raman", "gruneisen_parameter": -0.83, "slope_cm-1_per_GPa": -60.9, "kinetic_energy_and_motion": "H 93%; stretches O–H"}, {"frequency_cm-1": 3142, "symmetry": "Bg", "allowed_in": "Raman", "gruneisen_parameter": -0.77, "slope_cm-1_per_GPa": -56.8, "kinetic_energy_and_motion": "H 93%; stretches O–H"}, {"frequency_cm-1": 3143, "symmetry": "Au", "allowed_in": "infrared", "gruneisen_parameter": -0.82, "slope_cm-1_per_GPa": -60.3, "kinetic_energy_and_motion": "H 93%; stretches O–H"}, {"frequency_cm-1": 3187, "symmetry": "Bu", "allowed_in": "infrared", "gruneisen_parameter": -0.72, "slope_cm-1_per_GPa": -53.6, "kinetic_energy_and_motion": "H 94%; stretches O–H"}, {"frequency_cm-1": 3366, "symmetry": "Au", "allowed_in": "infrared", "gruneisen_parameter": -0.5, "slope_cm-1_per_GPa": -40.0, "kinetic_energy_and_motion": "H 95%; stretches O–H"}, {"frequency_cm-1": 3368, "symmetry": "Ag", "allowed_in": "Raman", "gruneisen_parameter": -0.51, "slope_cm-1_per_GPa": -40.4, "kinetic_energy_and_motion": "H 95%; stretches O–H"}, {"frequency_cm-1": 3384, "symmetry": "Bg", "allowed_in": "Raman", "gruneisen_parameter": -0.49, "slope_cm-1_per_GPa": -39.2, "kinetic_energy_and_motion": "H 95%; stretches O–H"}, {"frequency_cm-1": 3386, "symmetry": "Bu", "allowed_in": "infrared", "gruneisen_parameter": -0.48, "slope_cm-1_per_GPa": -38.1, "kinetic_energy_and_motion": "H 94%; stretches O–H"}], "bulk_modulus_GPa": 43, "percent_change_of_axes_for_1_percent_of_volume": {"a": 0.51, "b": 0.09, "c": 0.14}}, "structure": {"cell": {"a": 5.261, "b": 10.183, "c": 8.67, "beta": 124.43}, "sites": [["Mn", "2a", 0, 0, 0], ["H", "4e", 0.1205, 0.2235, 0.5096], ["H", "4e", 0.4485, 0.609, 0.0945], ["H", "4e", 0.3962, 0.0458, 0.7194], ["H", "4e", 0.3849, 0.5772, 0.3223], ["P", "4e", 0.0959, 0.7157, 0.8383], ["O", "4e", 0.0232, 0.169, 0.8571], ["O", "4e", 0.1394, 0.17, 0.614], ["O", "4e", 0.1371, 0.6368, 0.3637], ["O", "4e", 0.4076, 0.6424, 0.9741], ["O", "4e", 0.4917, 0.0363, 0.2198]], "relaxed_in": "r²SCAN+U+rVV10 (U = 1.7 eV on Mn)", "starting_structure": "a measured one from the Crystallography Open Database"}, "ground_state": {"method": "r²SCAN+U+rVV10", "program": "dft", "energy_above_hull_meV_per_atom": 0, "magnetic_order": "antiferromagnetic"}, "notes_on_the_results": {"notes": ["A separate calculation of its harmonic spectrum, by frozen waves, found no imaginary mode at its own wavevectors."]}, "run_times": {"this_property": ["r²SCAN+U+rVV10 relaxation in a fixed cell, 9 runs (42 atoms, 108 k-points, spin-polarised): from 55 s (2 steps) to 2.6 min (8 steps) on 16 vCPUs (AMD EPYC), summing to 14 min.", "r²SCAN+U+rVV10 finite-difference Γ-point phonons with their ground state, 3 runs (42 atoms, 36 k-points, spin-polarised): 38 to 55 min each on 16 vCPUs (Intel Xeon), summing to 2.4 h.", "Together these used 41 vCPU-hours."]}}